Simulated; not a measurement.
{"property": "migration barrier of a dopant or an impurity", "host": "Y2O3", "host_structure": "bixbyite", "guest": "P", "defect": "interstitial P", "charge": 5, "unpaired_electrons": 0, "choice_of_charge": "A rough first look in r²SCAN tried the charges +5, +3, +1 and −1. This one was taken as the lowest of those over part of the gap. It needn't be the stable one at a given Fermi level.", "definition": "The highest point of the lowest path that was found on which the guest can travel without end in at least one direction, counted from the defect's lowest form (a form is a relaxed local minimum), at a fixed charge and spin. As for diffusion in equilibrium, the path needn't pass through that form, though a guest that starts there has to get out of it first. The guest may take a host atom's site while that atom stays beside it (within 3.3 Å for the lowest form, unless the path has a lower one, and about 4.7 Å on the way, or 0.3 Å more in the larger cell). It leaves out the energy to form the defect, and any trapping at others.", "method": "Plane-wave PAW DFT in our DFT code, on the host's r²SCAN lattice, with the supercell fixed and all atoms free. Forms were relaxed from many starts and joined by climbing-image elastic bands, in r²SCAN at 420 eV, in 80 sites with one mean-value k-point. The search then went on from its low forms and hops in 320 sites with the Γ point. In all it took 143 relaxations and 100 bands in r²SCAN. r²SCAN's barrier is from single points on the deciding structures, at 520 eV with one mean-value k-point. HSE06's adds to each of those the change from r²SCAN to HSE06 in the 80-site cell, where both relaxed the forms and the bands. HSE06 had no search of its own. The barrier has no spin polarisation. Single points at 420 eV, with the searches' k-points, then tested the lowest form and the highest saddle against r²SCAN's triplet and, if that lay under 2.5 eV above, against a start with opposite spins. Warnings about magnetism can come from those. A charged cell has a uniform background, and no correction, which would nearly cancel in a barrier. There is no zero-point, thermal, spin–orbit or added dispersion term.", "known_errors": "Against measured barriers of interstitials, r²SCAN missed 13 in covalent semiconductors, mostly silicon, by 0.11 eV on average (at worst 0.75 too low); 5 of H, Li and He in TiO₂, SnO₂ and In₂O₃ by 0.42 eV on average (at worst 1.15 too low); and 10 loosely measured ones, most in nitrides, by 0.43 eV on average (at worst 1.15 too low). HSE06 did about as well. None was of a halogen or in HfO₂, ZrO₂ or Al₂O₃, and a measured barrier can include trapping or be along a harder direction. The search can miss a lower form or path. A second one, with other random starts and twice the effort, moved 3 of 97 barriers by over 0.1 eV. VASP, on the same structures, came within 0.02 eV of 18 r²SCAN barriers of closed-shell defects in hosts with a gap, on average, and 0.11 at worst.", "doubts": ["Some of these results are doubtful; see the notes after them."], "migration_barrier_eV": {"r2SCAN": 2.65, "HSE06": 2.65}, "r2SCAN_barrier_is_for_travel": "in all three dimensions", "directions": {"about": "These are r²SCAN's as relaxed, and those by extent count from form A. Directions and planes are in the conventional cell, and stand for their equivalents, which together may span more dimensions than one path does. All but the lowest had a lighter search, and so are upper bounds.", "r2SCAN_barriers_by_extent_of_travel_eV": {"in all three dimensions": 2.65}}, "path": {"about": "Structures and energies here are r²SCAN's as relaxed, before the final single points, and energies count from form A. A letter stands for all of a form's copies by symmetry, and a hop may be taken either way. Up to five of the lowest forms are listed, with those on the path. Other atoms than those named may lie well off their sites.", "forms": {"A": {"r2SCAN_energy_eV": 0.0, "is": "P between the sites. Nearest to the guest are 4 O at 1.54 Å."}, "B": {"r2SCAN_energy_eV": 0.65, "is": "P between the sites. Nearest to the guest are 4 O at 1.53 to 1.56 Å."}, "C": {"r2SCAN_energy_eV": 0.67, "is": "P between the sites. Nearest to the guest are 4 O at 1.54 to 1.55 Å."}, "D": {"r2SCAN_energy_eV": 1.2, "is": "P 0.9 Å from a site of Y, with a displaced Y atom 3.0 Å from it. Nearest to the guest are 4 O at 1.54 to 1.57 Å."}, "E": {"r2SCAN_energy_eV": 1.23, "is": "P 0.9 Å from a site of Y, with a displaced Y atom 2.8 Å from it. Nearest to the guest are 4 O at 1.54 to 1.56 Å."}}, "hops": [{"hop": 1, "between": ["C", "A"], "largest_moves": "O by 1.3 Å and P by 1.2 Å", "r2SCAN_energies_along_it_eV": [0.67, 0.9, 2.16, 2.58, 2.65, 2.06, 1.02, 0.26, 0.0], "is_the_highest": true}, {"hop": 2, "between": ["B", "C"], "largest_moves": "O by 1.4 Å, O by 1.3 Å, P by 1.2 Å and Y by 1.1 Å", "r2SCAN_energies_along_it_eV": [0.65, 0.79, 1.28, 2.19, 2.08, 1.72, 1.02, 0.84, 0.67]}, {"hop": 3, "between": ["B", "B"], "largest_moves": "O by 1.6 Å, O by 1.5 Å and P by 0.6 Å", "r2SCAN_energies_along_it_eV": [0.65, 0.85, 1.86, 2.09, 2.19, 1.36, 0.74, 0.65]}], "a_sequence_of_hops_that_repeats": [1, 2, 3, 2, 1], "at_the_highest_saddle": "Nearest to the guest are 4 O at 1.57 to 1.66 Å and 1 O at 2.05 Å."}, "r2SCAN_as_relaxed_by_sites_in_the_supercell_eV": {"80": 3.15, "320": 2.65, "80, for the larger cell's form and saddle": 3.15}, "structures": {"about": "The cells are the host's r²SCAN ones. The atoms are those within 4.5 Å of the guest, in Å from it, as r²SCAN relaxed them. The saddle needn't lie beside the lowest form.", "space_group": "Ia-3 (206)", "conventional_cell_ang": [[10.609, 0.0, 0.0], [0.0, 10.609, 0.0], [0.0, 0.0, 10.609]], "supercell_ang": [[-10.609, 10.609, 10.609], [10.609, -10.609, 10.609], [10.609, 10.609, -10.609]], "lowest_form": ["P 0.00 0.00 0.00", "O 0.86 -0.87 -0.93", "O -0.86 -0.87 0.93", "O -0.95 0.83 -0.88", "O 0.95 0.83 0.88", "O -1.42 1.98 1.54", "O 1.42 1.98 -1.54", "Y 0.00 -2.92 0.00", "Y 0.00 2.96 0.00", "Y -2.94 0.55 0.43", "Y 2.94 0.55 -0.43", "Y -0.15 0.63 2.97", "Y 0.15 0.63 -2.97", "O 1.29 -0.91 3.66", "O -1.29 -0.91 -3.66", "O -1.38 -3.37 -1.65", "O 1.38 -3.37 1.65", "O -3.80 -0.45 -1.27", "O 3.80 -0.45 1.27", "O 1.52 -3.79 -1.30", "O -1.52 -3.79 1.30", "Y 2.38 -2.28 -2.73", "Y -2.38 -2.28 2.73", "O -3.86 -0.98 1.61", "O 3.86 -0.98 -1.61", "O -1.58 -0.59 3.99", "O 1.58 -0.59 -3.99"], "highest_saddle": ["P 0.00 0.00 0.00", "O 1.18 0.63 0.81", "O -0.84 -1.07 0.78", "O -0.68 0.62 -1.28", "O 0.98 -1.02 -0.87", "O -1.11 1.44 0.95", "Y 0.14 2.79 -0.18", "Y -2.77 -0.84 -0.57", "Y 0.26 -0.91 2.83", "Y 2.99 -0.85 0.28", "Y 0.05 -0.91 -2.99", "O -1.30 -2.32 -1.68", "O 1.55 -2.31 1.49", "Y 0.14 -3.16 -0.12", "O 1.53 3.00 -1.81", "O -1.18 0.57 3.68", "O -3.78 0.02 1.13", "Y -2.80 1.58 2.45", "O 1.64 3.52 1.22", "Y 2.51 1.92 2.58", "O -1.41 3.54 -1.49", "Y -2.22 1.92 -2.86", "O 1.48 0.58 -3.84", "O -3.75 0.66 -1.76", "O 3.96 0.10 -1.42", "O 1.72 0.27 3.88", "O 4.02 0.65 1.48", "O -1.41 0.23 -4.12"]}, "notes_on_the_results": {"doubts": ["r²SCAN's barrier changed by -0.50 eV from the smaller supercell to the larger, so it may not be converged in the cell's size."]}, "warnings_in_any_run_including_those_set_aside": {"cutoff_below_recommended": "The cutoff of 420 eV is below the recommended 500 eV.", "lost_moment": "An atom or the cell lost its initial magnetic moment.", "changed_spin": "The magnetic moment of an atom or the cell changed by 0.0 Bohr magnetons between two SCF runs.", "neb_end_point": "The first end point has a residual force of 0.653 eV/Å, so the barrier from this end point is underestimated."}, "run_times": ["a first look at one charge, with several r²SCAN relaxations side by side, in our DFT code (81 atoms): 346 s on 16 vCPUs (AMD EPYC).", "a stretch of the search, which is many r²SCAN relaxations and elastic bands, in our DFT code, 4 runs (81 to 321 atoms): 802 to 6,272 s each on 16 vCPUs (AMD EPYC).", "r²SCAN single point, in our DFT code, 2 runs (81 atoms): 22 to 34 s each on 16 vCPUs (AMD EPYC).", "r²SCAN single point, at the higher cutoff and on the finer mesh, in our DFT code, 2 runs (321 atoms): 152 to 172 s each on 16 vCPUs (AMD EPYC).", "relaxations in r²SCAN and then in HSE06, in our DFT code (81 atoms): 73 s on 16 vCPUs (AMD EPYC).", "elastic bands in r²SCAN and then in HSE06, with their ends' relaxations, in our DFT code (81 atoms): 513 s on 16 vCPUs (AMD EPYC).", "HSE06 single point, in our DFT code (81 atoms): 56 s on 16 vCPUs (AMD EPYC).", "r²SCAN single points that test a closed shell against spin-polarised states, in our DFT code, 3 runs (81 to 321 atoms): 58 to 393 s each on 16 vCPUs (AMD EPYC)."]}